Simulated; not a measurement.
{"formula": "Sr3WN4", "space_group": "Pmn2_1", "property": "elastic stiffness", "method": {"name": "r²SCAN, from the stresses under strains of about 1% with the atoms relaxed, at 0 K", "program": "dft", "known_error": "In our tests of r²SCAN on semiconductors and insulators without moments, the bulk modulus was typically 6% from the measured one (167 crystals), and the shear modulus 4%, mostly too high (57)."}, "notes": ["The constants are the independent ones, in Voigt's notation, with x along a and y in the plane of a and b.", "The first three moduli are a polycrystal's, as Hill's means of Reuss's and Voigt's bounds, and they give the sound speeds and the Debye temperature. The hydrostatic bulk modulus is a single crystal's, in the limit of zero pressure. The minimum conductivity is Cahill's estimate of what vibrations alone would carry in the same solid fully disordered, at high temperature, and isn't the crystal's.", "An elastically stable crystal can still have unstable vibrations.", "The values leave out spin–orbit coupling.", "The remaining notes are on the crystal's structure and ground state.", "The gap in r²SCAN is typically 20 to 30% too narrow, by our tests."], "caution": "Some of these results are doubtful; see the notes after them.", "values": {"bulk_modulus_GPa": 77.5, "shear_modulus_GPa": 17.4, "young_modulus_GPa": 48.7, "poisson_ratio": 0.4, "elastically_stable": true, "elastic_constants_GPa": {"C11": 113, "C12": 83.1, "C13": 64.1, "C22": 118, "C23": 62.7, "C33": 78.6, "C44": 38.7, "C55": 41.5, "C66": 3.9}, "density_g_per_cm3": 5.38, "hydrostatic_bulk_modulus_GPa": 74.0, "bulk_modulus_bounds_GPa": [74.0, 80.9], "shear_modulus_bounds_GPa": [11.5, 23.4], "universal_anisotropy_index": 5.3, "bulk_over_shear_modulus": 4.44, "young_moduli_along_x_y_z_GPa": [45.1, 50.5, 37.9], "linear_compressibilities_along_x_y_z_per_TPa": [1.97, 2.07, 9.47], "longitudinal_sound_speed_km_per_s": 4.33, "transverse_sound_speed_km_per_s": 1.8, "mean_sound_speed_km_per_s": 2.04, "debye_temperature_K": 226, "minimum_lattice_thermal_conductivity_W_per_m_K": 0.61}, "structure": {"cell": {"a": 7.922, "b": 6.885, "c": 5.69}, "sites": [["Sr", "2a", 0, 0.1437, 0], ["Sr", "4b", 0.2433, 0.3255, 0.4989], ["W", "2a", 0, 0.821, 0.4662], ["N", "2a", 0, 0.0878, 0.5459], ["N", "2a", 0, 0.8161, 0.142], ["N", "4b", 0.2023, 0.692, 0.5525]], "relaxed_in": "r²SCAN", "starting_structure": "a calculated one from the Open Quantum Materials Database"}, "ground_state": {"method": "r²SCAN", "program": "dft", "energy_above_hull_meV_per_atom": 49, "magnetic_order": "none"}, "notes_on_the_results": {"notes": ["The crystal is so anisotropic that its polycrystal's shear modulus, and what follows from that, is only a rough guide.", "The remaining notes are on the crystal's structure and ground state.", "The crystal lies 49 meV per atom above another structure of this formula, one built by analogy with a form of Sr₃MoN₄, in space group C2/c."]}, "run_times": {"this_property": ["r²SCAN relaxation in a fixed cell for the elastic constants, 7 runs (16 atoms, 72 k-points): from 11 s (1 step) to 32 s (4 steps) on 16 vCPUs (AMD EPYC), summing to 2.8 min."]}}